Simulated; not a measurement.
{"formula": "K3Zn2O4", "space_group": "C2/c", "property": "orbital make-up of the electronic states", "method": {"name": "r²SCAN, with Löwdin's projections of the states", "program": "our DFT code", "known_error": "In our tests on 61 crystals, our DFT code and VASP agreed within 0.05 eV on a centre and 1 point on a share nine times in ten, but another choice of orbitals often changes a share by 10 to 60% of itself, and typically moves a centre by 0.1 eV, or by 0.3 for an early metal's d and 0.7 for a metal's p."}, "notes": ["Our DFT code projects the states on free atoms' orbitals, made orthogonal by Löwdin's method, and our own script averages over energy, so counts and shares are approximate.", "A shell's centre is the mean energy of the middle 80% of its filled states, over all its element's atoms, and its marks are the means around their 10% and 90% points. Its count includes its share of the bonds, so a formally empty shell has one too.", "What a shell has below the lowest energy that is counted, as in the 2s bands of N, O and F, is left out, so its count can be short.", "In our tests against measurement (in arXiv:1505.05245 and arXiv:2007.11150), r²SCAN put the d states of Zn and Cd 1.6 to 3.2 eV too high.", "Energies are from the Fermi level, and states are counted down to −12 eV, or −17 for K 3p and Zn 3d. A shell may have gaps between its marks, so its centre is a mean and needn't be a level. Weight in a distant band can pull a mark far out, and the centre too.", "Densities of states are of both spins, and are converged to about 5%, except beside narrow peaks and in dips. Those at the Fermi level are averaged over about 0.1 eV, so beside a steep edge they take in its tail.", "The empty d shell of K isn't projected on, though those of Ca, Sr and Ba are. So the other atoms' figures take in part of that weight, and can read up to about a fifth higher than they would beside one of those three.", "The rest of the states lies in shells that aren't named, such as most elements' outer s, or in no orbital, as between the atoms. Most metals' empty p shells aren't projected on, so their neighbours' counts and shares take in part of that weight."], "caution": "The crystal's structure or ground state is in some doubt; see the notes after the results.", "structure": {"cell": {"a": 11.632, "b": 8.898, "c": 5.608, "beta": 92.36}, "sites": [["K", "4e", 0, 0.1001, 0.25], ["K", "8f", 0.1152, 0.3587, 0.538], ["Zn", "8f", 0.2091, 0.1163, 0.9261], ["O", "8f", 0.1332, 0.3067, 0.0204], ["O", "8f", 0.1721, 0.0641, 0.5968]], "relaxed_in": "r²SCAN", "starting_structure": "a calculated one from the Alexandria database"}, "values": {"filled_shells": {"K 3p": {"electrons_per_atom": 5.9, "centre_eV": -12.54, "lower_mark_eV": -12.9, "upper_mark_eV": -12.1}, "Zn 3d": {"electrons_per_atom": 9.9, "centre_eV": -4.98, "lower_mark_eV": -5.6, "upper_mark_eV": -2.8}, "O 2p": {"electrons_per_atom": 5.3, "centre_eV": -1.6, "lower_mark_eV": -4.6, "upper_mark_eV": -0.4}}, "states_at_the_fermi_level_per_eV_per_atom": 0.55, "mean_states_per_eV_per_atom_in_ranges_from_the_fermi_level": {"−1.5 to 0 eV": 1.0, "−0.3 to 0 eV": 0.61, "0 to 0.3 eV": 0.31, "0 to 1.5 eV": 0.074}, "shares_at_the_fermi_level_percent": {"O 2p": 83, "Zn 3d": 13, "the rest": 4}, "states_at_the_fermi_level_per_eV_per_atom_of_its_element": {"Zn 3d": 0.31, "O 2p": 1.03}}, "ground_state": {"method": "r²SCAN", "program": "our DFT code", "energy_above_hull_meV_per_atom": 53, "magnetic_order": "ferromagnetic"}, "notes_on_the_results": {"notes": ["Within 1.5 eV of the Fermi level the density of states, per eV and atom and averaged over about 0.1 eV, is highest (1.60) at −0.50 eV. It stays above half of that from −1.18 to −0.28 eV. Within 1.5 eV of the Fermi level it is lowest (0.000) at the upper end of that range.", "The remaining notes are on the crystal's structure and ground state.", "DFT often gives a metal weak moments that the real one lacks, so this one's may not be real.", "The crystal's carriers and moments are those of holes in its anions' p bands. A functional without exact exchange spreads such holes too far, and so can a hybrid on the same symmetric structure. A real crystal would probably trap them, on single anions or in bonds between two, and not be a magnetic metal."]}, "run_times": {"this_property": ["Our DFT code, r²SCAN single point with density of states (18 atoms, 175 k-points, 1,200-point k-mesh for the density of states, spin-polarised): 3.3 min on 16 vCPUs (Intel Xeon)."]}}